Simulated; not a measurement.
{"formula": "Ba3Al2Sn4", "space_group": "C2/m", "property": "orbital make-up of the electronic states", "method": {"name": "r²SCAN, with Löwdin's projections of the states", "program": "our DFT code", "known_error": "In our tests on 61 crystals, our DFT code and VASP agreed within 0.05 eV on a centre and 1 point on a share nine times in ten, but another choice of orbitals often changes a share by 10 to 60% of itself, and typically moves a centre by 0.1 eV, or by 0.3 for an early metal's d and 0.7 for a metal's p."}, "notes": ["Our DFT code projects the states on free atoms' orbitals, made orthogonal by Löwdin's method, and our own script averages over energy, so counts and shares are approximate.", "A shell's centre is the mean energy of the middle 80% of its filled states, over all its element's atoms, and its marks are the means around their 10% and 90% points. Its count includes its share of the bonds, so a formally empty shell has one too.", "Energies are from the Fermi level, and states are counted down to −17 eV. A shell may have gaps between its marks, so its centre is a mean and needn't be a level. Weight in a distant band can pull a mark far out, and the centre too.", "Densities of states are of both spins, and are converged to about 5%, except beside narrow peaks and in dips. Those at the Fermi level are averaged over about 0.1 eV, so beside a steep edge they take in its tail.", "The rest of the states lies in shells that aren't named, such as most elements' outer s, or in no orbital, as between the atoms. Most metals' empty p shells aren't projected on, so their neighbours' counts and shares take in part of that weight.", "The empty d shell of Ba is projected on for the shares, and not for the counts.", "The d shell of Ba is wide enough to take in part of the neighbours' states, so its weight at the Fermi level can be too high.", "These states are calculated without spin–orbit coupling, which would split Ba 5p and Sn 5p."], "caution": "The crystal's structure or ground state is in some doubt; see the notes after the results.", "values": {"filled_shells": {"Ba 5p": {"electrons_per_atom": 6.0, "centre_eV": -14.18, "lower_mark_eV": -14.5, "upper_mark_eV": -13.8}, "Al 3p": {"electrons_per_atom": 2.2, "centre_eV": -3.51, "lower_mark_eV": -8.3, "upper_mark_eV": -1.1}, "Sn 5s": {"electrons_per_atom": 1.5, "centre_eV": -7.35, "lower_mark_eV": -9.0, "upper_mark_eV": -3.5}, "Sn 5p": {"electrons_per_atom": 3.4, "centre_eV": -2.21, "lower_mark_eV": -5.7, "upper_mark_eV": -0.7}}, "states_at_the_fermi_level_per_eV_per_atom": 0.062, "mean_states_per_eV_per_atom_in_ranges_from_the_fermi_level": {"−1.5 to 0 eV": 0.48, "−0.3 to 0 eV": 0.13, "0 to 0.3 eV": 0.06, "0 to 1.5 eV": 0.47}, "shares_at_the_fermi_level_percent": {"Sn 5p": 49, "Ba 5d": 31, "Al 3p": 5, "Sn 5s": 2, "the rest": 12}, "states_at_the_fermi_level_per_eV_per_atom_of_its_element": {"Ba 5d": 0.058, "Al 3p": 0.015, "Sn 5s": 0.003, "Sn 5p": 0.067}}, "structure": {"cell": {"a": 13.704, "b": 4.664, "c": 9.714, "beta": 109.55}, "sites": [["Ba", "2a", 0, 0, 0], ["Ba", "4i", 0.3913, 0, 0.3208], ["Al", "4i", 0.2929, 0, 0.6541], ["Sn", "4i", 0.1143, 0, 0.3932], ["Sn", "4i", 0.2917, 0, 0.9439]], "relaxed_in": "r²SCAN", "starting_structure": "a calculated one from the Open Quantum Materials Database"}, "ground_state": {"method": "r²SCAN", "program": "our DFT code", "energy_above_hull_meV_per_atom": 0, "magnetic_order": "none"}, "notes_on_the_results": {"notes": ["Within 1.5 eV of the Fermi level the density of states, per eV and atom and averaged over about 0.1 eV, is highest (0.73) at +1.05 eV. Within 1.5 eV of the Fermi level it is lowest (0.044) at +0.05 eV.", "The remaining notes are on the crystal's structure and ground state.", "The ground state's bands, in r²SCAN, touch or overlap only slightly, and that functional can close a real gap."]}, "run_times": {"this_property": ["Our DFT code, r²SCAN single point with density of states, 2 runs (9 atoms, 256 k-points, 1,575-point k-mesh for the density of states): 50 to 69 s each on 16 vCPUs (AMD EPYC).", "Of these, the runs added for the analysis of the shells (methods run: r²SCAN) used 13 vCPU-minutes.", "Of these, the runs added for the analysis of the Fermi level (methods run: r²SCAN) used 18 vCPU-minutes.", "A calculation may also rest on runs that weren't added for it."]}}